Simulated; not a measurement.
{"formula": "Rb3NaIrO4", "space_group": "C2/c", "property": "band gap", "method": {"name": "HSE06, without phonons or spin–orbit coupling", "program": "dft", "known_error": "In our one test on a magnet of a 4d or 5d metal HSE06's gap was about 2 eV wider than the measured one, and in 44 magnetic insulators of 3d metals it missed by 0.7 eV on average."}, "notes": ["Excitations within a partly filled d shell can absorb light far below this gap.", "Spin–orbit coupling, which is left out, may change this gap.", "Coordinates of k are in the reciprocal axes of the conventional cell.", "The remaining notes are on the crystal's structure and ground state.", "The magnetic orders were compared without spin–orbit coupling, which is strong on Ir, and can change which is lowest.", "r²SCAN can choose the wrong magnetic order, or give one to a crystal that really has none."], "structure": {"cell": {"a": 10.352, "b": 10.65, "c": 6.807, "beta": 94.34}, "sites": [["Rb", "4e", 0, 0.0991, 0.25], ["Rb", "8f", 0.1599, 0.4302, 0.407], ["Na", "4e", 0, 0.7789, 0.25], ["Ir", "4c", 0.25, 0.25, 0], ["O", "8f", 0.0844, 0.3271, 0.0198], ["O", "8f", 0.1647, 0.103, 0.8929]], "relaxed_in": "r²SCAN", "starting_structure": "a guess, made by putting other elements into another crystal's structure, and relaxing or resizing it with learned potentials"}, "values": {"band_gap_eV": 2.51, "gap_type": "indirect", "valence_top_at": "zone-boundary point k = (1, 0, −0.5)", "conduction_bottom_at": "zone-boundary point k = (0.5, 0.5, −0.5)", "least_direct_gap_eV": 2.54, "least_direct_gap_at": "zone-boundary point k = (0.5, 0.5, −0.5)", "band_gap_with_spin_orbit_eV": null}, "ground_state": {"method": "r²SCAN", "program": "dft", "energy_above_hull_meV_per_atom": 2, "band_gap_eV": 1.19, "band_gap_with_spin_orbit_eV": 1.07, "magnetic_order": "antiferromagnetic"}, "notes_on_the_results": {"notes": ["HSE06 with spin–orbit coupling isn't set up here for magnets. The change that the coupling makes in r²SCAN would leave a gap of 2.39 eV, but what it does to this partly filled shell there needn't hold in HSE06."]}, "run_times": {"this_property": ["HSE06 single point with band energies (18 atoms, 3×3×3 k-mesh, bands at 5 k-points, spin-polarised): 35 s on 16 vCPUs (AMD EPYC)."]}}